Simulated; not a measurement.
{"formula": "V4ZnGeC2", "space_group": "P-6m2", "property": "optical response and colour of a metal", "method": {"name": "r²SCAN", "program": "dft", "known_error": "In our tests on 21 metals, its reflectance near 633 nm missed the measured one by 4 percentage points in the median, but by 19 to 28 in copper, TiN and AuAl₂, and in an earlier test by 38 in VN."}, "notes": ["The spectrum is that of independent particles, without local fields or spin–orbit coupling. The free electrons' damping isn't calculated, but taken as 0.1 eV. The transitions between bands are smeared by 0.1 eV, and their lifetimes, which would smooth peaks and dips, are left out.", "A reflectance is a flat surface's at normal incidence, and the colour is that of its mirror reflection in daylight. They and ε are means over polarisations. The film is free-standing and has that mean ε, and the sunlight is AM1.5G. The sphere is far smaller than the wavelength, and a value for a range is a mean over photon energy. The dip is the lowest clear local minimum from 390 to 750 nm, and its place is only rough.", "The lowest plasmon is taken as the first energy at which ε₁ rises through zero with an ε₂ under 2, or under 5 if that zero is sharp. The strongest peak of energy loss can lie far higher. Over 8 eV ε₁ often grazes zero, so the plasmon can be many eV wide, and another zero could have counted. Its energy hasn't been tested against measurement."], "values": {"unscreened_plasma_energy_of_free_electrons_eV": 2.86, "least_unscreened_plasma_energy_over_polarisations_eV": 1.9, "polarisation_of_plasmon_and_onset": "across c", "lowest_plasmon_eV": 18.63, "interband_onset_eV": null, "reflectance_percent": {"450 nm": 46, "550 nm": 49, "633 nm": 58, "650 nm": 57}, "permittivity_at_633_nm": {"ε1": -1.1, "ε2": 25}, "dip_in_reflectance": {"wavelength_nm": 740, "reflectance_percent": 52}, "interband_ε2": {"0.5 eV": 90, "0.75 eV": 62, "1 eV": 35, "1.25 eV": 30, "1.5 eV": 21, "2 eV": 23, "3 eV": 15, "5 eV": 13}, "plasmonic_quality_−ε1/ε2_at_633_nm": 0.04, "colour_CIELAB": {"L*": 77, "a*": 4, "b*": 5, "C*": 6}, "sunlight_absorbed_by_an_opaque_piece_percent": 44, "daylight_through_a_10_nm_film_percent": 25, "width_of_hyperbolic_range_eV": 0.0, "absorption_of_a_small_sphere_in_water_um2_per_um3": {"400 to 700 nm": 15, "700 to 1350 nm": 5.4}, "mean_interband_ε2_from_800_to_2500_nm": 44}, "structure": {"cell": {"a": 2.951, "c": 12.525}, "sites": [["V", "2g", 0, 0, 0.3422], ["V", "2h", "1/3", "2/3", 0.171], ["Zn", "1a", 0, 0, 0], ["Ge", "1d", "1/3", "2/3", 0.5], ["C", "2i", "2/3", "1/3", 0.2539]], "relaxed_in": "r²SCAN", "starting_structure": "a calculated one from the Open Quantum Materials Database"}, "ground_state": {"method": "r²SCAN", "program": "dft", "energy_above_hull_meV_per_atom": 37, "magnetic_order": "none"}, "notes_on_the_results": {"notes": ["The free electrons' plasma energy is 2.86 eV (3.2 across c and 1.9 along c). The plasmon is given for light polarised across c, where the crystal conducts best. That polarisation's ε₁ first rises through zero at 0.54 eV, but with an ε₂ of 68 that is too damped to count as a plasmon. The lowest zero that is sharp, or has little loss, is the plasmon at 18.63 eV.", "Up to 8 eV, the mean ε₂ of the transitions between bands has local peaks of 15 at 4.3 eV and 16 at 5.4 eV. For light polarised across c, the ε₂ of the transitions between bands is already over 1 at 0.3 eV, the lowest energy that is looked at, so no onset is given. A clear window, in which it stays under 1 just above the plasmon, is looked for only where the plasmon lies under 5 eV.", "At 633 nm, by axis, ε is 1.3 + 23i across c and −5.7 + 29i along c. Depending on the polarisation, it reflects 55% across c and 63% along c, a contrast of 8 points.", "Between 0.5 and 5 eV, a small sphere of it in water absorbs with its most prominent peak at 3.76 eV, where its cross-section for each volume is 28 μm² per μm³ and ε is 2.1 + 11i for the polarisation that absorbs most. The sphere's plasmon needs ε₁ near −3.5 and a small ε₂.", "From 2.13 eV to 2.79 eV, ε₁ is negative for one polarisation and positive for another, and that is the widest of several such stretches. But to count as hyperbolic it has to be larger in size than ε₂ in both, and no such range is 0.05 eV wide. Within that stretch it comes nearest at 2.48 eV, where ε is 4.9 + 17i across c and −3.5 + 15i along c."]}, "run_times": {"this_property": ["r²SCAN single point with independent-particle optics (8 atoms, 900 k-points, 96 bands, k·p interpolation between the k-points): 71 s on 4 vCPUs (AMD EPYC)."]}}